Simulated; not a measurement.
{"material": "Na(110) on KBr(001) (rock salt structure)", "family": "metal films on oxides and halides", "design": {"metal": "Na(110)", "substrate": "KBr(001)"}, "interface": "Na(110) on KBr(001) (rock salt structure)", "metal_structure": "bcc", "model": "A clean film on a clean face, at 0 K. It is strained to a common cell with at least six of its atoms to a layer, and never to a smaller one or a multiple of that, even where the two lattices match, so it usually meets the face at many different sites. The work of adhesion is the work to part them, or twice the metal's surface energy if that is less. The contact angle follows from it by the Young–Dupré equation.", "method": "r²SCAN+rVV10 with PAW at 450 eV, in the DFT code. The learned potential PET-MAD searched for the face's reconstruction and the film's placing, and DFT relaxed the lowest that it found, with the ceramic's lower half held and the film's outer layers rigid. There is no dipole correction. Each material's crystal and surface energy, and an insulator's band edges, were calculated once beforehand, and aren't among this design's timed runs.", "check_against_measurements": {"summary": "The work of adhesion was compared with published wetting, mostly read at second hand (Harding 1970, Ogino 1973, Li 1992, Gladkikh 2015, and others). Nearly all is of liquid drops, whose works were divided by 0.78, the median ratio of the liquids' measured tensions to the calculated surface energies. On 46 pairs, changes were 0.73 J/m² off, against 0.84 for predicting none, but changes of substrate alone were no better than predicting none, and Fe, Co and Ni on silica came out about 1 J/m² too low. So the least change is supported only for a change of metal. A single contact angle, fitted to all pairs, does better, at 0.60. Pairs that reacted in the laboratory were left out, though some are allowed here, such as Ti on MgO. The angle was not scored, and the height and the barrier are unchecked. Three pairs that were found later, on Y₂O₃ and BaTiO₃, were missed by 0.4 to 0.6 J/m², and leave those figures nearly as they are. Only 16 of the listed crystals were compared, so the rest are unchecked, as are films of Sb, Bi and compounds.", "properties": {"work of adhesion": {"bar": "missed, with an error in a change of 0.73 J/m² where at most 0.45 was allowed, and 73% of signs right where 80% were needed", "least_change_taken_as_resolved": "0.8 J/m²"}}, "failed": {"a work of adhesion's change between two substrates": "an error in a change of 0.68 J/m², against a bar of 0.45 and 0.60 for predicting no change"}}, "warnings": ["A barrier below about 1 eV may be no barrier at all, since r²SCAN's Fermi level stops near its own conduction edge, which lies up to 0.8 eV below HSE06's."], "work_of_adhesion_J_per_m2": 0.15, "work_to_part_J_per_m2": 0.15, "work_to_part_before_sides_relax_J_per_m2": 0.19, "work_to_part_by_PET_MAD_J_per_m2": 0.11, "given_back_as_sides_relax_J_per_m2": {"film": 0.03, "ceramic": 0.01}, "contact_angle_degrees": 114, "metal_surface_energy_J_per_m2": 0.26, "ceramic_surface_energy_mean_of_both_faces_J_per_m2": 0.19, "first_layer_above_highest_ceramic_atom_angstrom": 3.42, "first_layer_to_nearest_ceramic_atom": {"Na–Br": {"least_angstrom": 3.16, "mean_angstrom": 3.85, "film_atoms": 10, "film_atoms_near_the_least": 5, "near_means_within_angstrom": 0.35}, "Na–K": {"least_angstrom": 4.03, "mean_angstrom": 4.12, "film_atoms": 10, "film_atoms_near_the_least": 10, "near_means_within_angstrom": 0.35}}, "in_the_top_angstrom_of_a_cell_of_the_bare_face": "1 Br and 1 K", "area_angstrom2": 128.2, "film_principal_strains": [0.0417, -0.0178], "angle_as_laid_between_film_shortest_in_plane_bond_and_face_shortest_repeat_degrees": 7.1, "k_mesh": [3, 2, 1], "electron_barrier_with_HSE06_edges_eV": 0.95, "ceramic_HSE06_gap_on_its_mesh_eV": 5.69, "barrier_range_over_the_middle_atoms_eV": 0.08, "barrier_definition": "The bulk's HSE06 conduction edge, lined up on the electrostatic potential at the slab's middle atoms, less the slab's r²SCAN+rVV10 Fermi level. The range is the span of those atoms' line-ups. That span is between single sites of a thin, relaxed slab, and isn't the mean's error. In 173 test designs the innermost atoms alone moved the mean by at most about 0.25 eV.", "bulk_HSE06_and_r2SCAN_edges_seconds_on_16_CPUs": 6, "crystals": ["KBr is indexed in Fm-3m, with a = 6.537 Å, as DFT relaxed it. It started from the Crystallography Open Database's entry 9008650, which PET-MAD relaxed first."], "structure_relaxed_by_PET_MAD": {"cell_angstrom": [[4.622, 9.244, 0.0], [-9.244, 9.244, 0.0], [0.0, 0.0, 30.026]], "elements": ["Br", "Br", "Br", "Br", "Br", "Br", "K", "K", "K", "K", "K", "K", "Br", "Br", "Br", "Br", "Br", "Br", "K", "K", "K", "K", "K", "K", "Br", "Br", "Br", "Br", "Br", "Br", "K", "K", "K", "K", "K", "K", "Na", "Na", "Na", "Na", "Na", "Na", "Na", "Na", "Na", "Na", "Na", "Na", "Na", "Na", "Na", "Na", "Na", "Na", "Na", "Na", "Na", "Na", "Na", "Na", "Na", "Na", "Na", "Na", "Na", "Na", "Na", "Na", "Na", "Na", "Na", "Na", "Na", "Na", "Na", "Na"], "positions_angstrom": [[-2.311, 6.929, 5.5], [-2.311, 11.551, 5.5], [-2.311, 16.173, 5.5], [-6.933, 11.551, 5.5], [2.312, 6.929, 5.5], [2.312, 11.551, 5.5], [0.002, 13.861, 5.517], [-4.62, 9.239, 5.517], [-4.62, 13.861, 5.517], [-4.62, 18.483, 5.517], [0.002, 4.617, 5.517], [0.002, 9.239, 5.517], [-4.622, 4.622, 8.8], [-4.622, 9.244, 8.8], [-4.622, 13.866, 8.8], [0.0, 0.0, 8.8], [0.0, 4.622, 8.8], [0.0, 9.244, 8.8], [-2.311, 6.933, 8.8], [-2.311, 11.555, 8.8], [-6.933, 6.933, 8.8], [-6.933, 11.555, 8.8], [2.311, 6.933, 8.8], [-2.311, 2.311, 8.8], [-2.27, 6.901, 12.171], [-2.377, 11.587, 12.253], [-2.36, 16.144, 12.238], [-6.931, 11.497, 12.262], [2.309, 6.984, 12.281], [2.356, 11.548, 12.251], [-4.605, 4.62, 12.017], [-4.597, 9.182, 11.992], [-4.683, 13.864, 11.96], [-9.238, 9.237, 11.933], [0.038, 4.62, 11.984], [-0.04, 9.277, 12.01], [-4.929, 28.406, 16.069], [-5.597, 24.751, 15.598], [-6.15, 20.919, 15.31], [-1.869, 26.348, 15.278], [-7.877, 30.354, 15.321], [-8.635, 26.681, 15.924], [-9.119, 22.94, 16.147], [-2.161, 22.878, 15.71], [-11.825, 28.715, 15.336], [-7.506, 34.257, 15.291], [-2.985, 29.411, 18.662], [-3.485, 25.638, 18.514], [-4.069, 21.925, 18.472], [-4.473, 18.266, 18.278], [-6.399, 31.1, 18.68], [-6.785, 27.464, 18.749], [-7.158, 23.861, 18.706], [-9.442, 33.086, 18.437], [-9.996, 29.379, 18.446], [-10.54, 25.624, 18.622], [-4.92, 28.44, 21.55], [-5.383, 24.742, 21.55], [-5.845, 21.044, 21.55], [-1.685, 26.591, 21.55], [-8.156, 30.288, 21.55], [-8.618, 26.591, 21.55], [-9.08, 22.893, 21.55], [-2.147, 22.893, 21.55], [-11.854, 28.44, 21.55], [-7.694, 33.986, 21.55], [-3.072, 29.364, 24.526], [-3.534, 25.666, 24.526], [-3.996, 21.969, 24.526], [-4.458, 18.271, 24.526], [-6.307, 31.213, 24.526], [-6.769, 27.515, 24.526], [-7.231, 23.817, 24.526], [-9.542, 33.062, 24.526], [-10.005, 29.364, 24.526], [-10.467, 25.666, 24.526]]}, "structure_relaxed_by_DFT": {"cell_angstrom": [[4.622, 9.244, 0.0], [-9.244, 9.244, 0.0], [0.0, 0.0, 30.026]], "elements": ["Br", "Br", "Br", "Br", "Br", "Br", "K", "K", "K", "K", "K", "K", "Br", "Br", "Br", "Br", "Br", "Br", "K", "K", "K", "K", "K", "K", "Br", "Br", "Br", "Br", "Br", "Br", "K", "K", "K", "K", "K", "K", "Na", "Na", "Na", "Na", "Na", "Na", "Na", "Na", "Na", "Na", "Na", "Na", "Na", "Na", "Na", "Na", "Na", "Na", "Na", "Na", "Na", "Na", "Na", "Na", "Na", "Na", "Na", "Na", "Na", "Na", "Na", "Na", "Na", "Na", "Na", "Na", "Na", "Na", "Na", "Na"], "positions_angstrom": [[-2.311, 6.929, 5.5], [-2.311, 11.551, 5.5], [-2.311, 16.173, 5.5], [-6.933, 11.551, 5.5], [2.312, 6.929, 5.5], [2.312, 11.551, 5.5], [0.002, 13.861, 5.517], [-4.62, 9.239, 5.517], [-4.62, 13.861, 5.517], [-4.62, 18.483, 5.517], [0.002, 4.617, 5.517], [0.002, 9.239, 5.517], [-4.622, 4.622, 8.8], [-4.622, 9.244, 8.8], [-4.622, 13.866, 8.8], [0.0, 0.0, 8.8], [0.0, 4.622, 8.8], [0.0, 9.244, 8.8], [-2.311, 6.933, 8.8], [-2.311, 11.555, 8.8], [-6.933, 6.933, 8.8], [-6.933, 11.555, 8.8], [2.311, 6.933, 8.8], [-2.311, 2.311, 8.8], [-2.275, 6.905, 12.112], [-2.376, 11.582, 12.17], [-2.355, 16.133, 12.154], [-6.932, 11.502, 12.112], [2.315, 6.995, 12.157], [2.359, 11.553, 12.165], [-4.605, 4.614, 12.068], [-4.605, 9.185, 12.031], [-4.688, 13.861, 12.002], [-9.228, 9.24, 11.97], [0.041, 4.627, 12.022], [-0.04, 9.275, 12.055], [-4.931, 28.397, 16.063], [-5.6, 24.738, 15.632], [-6.153, 20.904, 15.269], [-1.888, 26.346, 15.239], [-7.879, 30.363, 15.299], [-8.622, 26.694, 15.938], [-9.111, 22.946, 16.121], [-2.163, 22.894, 15.735], [-11.804, 28.725, 15.347], [-7.494, 34.271, 15.252], [-2.983, 29.43, 18.664], [-3.486, 25.656, 18.52], [-4.09, 21.933, 18.481], [-4.477, 18.261, 18.274], [-6.393, 31.082, 18.678], [-6.778, 27.459, 18.774], [-7.176, 23.869, 18.73], [-9.427, 33.084, 18.45], [-9.988, 29.373, 18.453], [-10.537, 25.603, 18.63], [-4.922, 28.439, 21.535], [-5.384, 24.741, 21.535], [-5.846, 21.044, 21.535], [-1.686, 26.59, 21.535], [-8.157, 30.288, 21.535], [-8.619, 26.59, 21.535], [-9.082, 22.892, 21.535], [-2.148, 22.892, 21.535], [-11.855, 28.439, 21.535], [-7.695, 33.985, 21.535], [-3.073, 29.363, 24.511], [-3.535, 25.666, 24.511], [-3.997, 21.968, 24.511], [-4.459, 18.27, 24.511], [-6.308, 31.212, 24.511], [-6.77, 27.514, 24.511], [-7.233, 23.817, 24.511], [-9.544, 33.061, 24.511], [-10.006, 29.363, 24.511], [-10.468, 25.666, 24.511]]}, "run_times": ["search of a film's placings with PET-MAD (76 atoms): 37 s on 16 vCPUs (AMD EPYC).", "r²SCAN+rVV10 relaxation of a slab, 5 runs (36 to 76 atoms): 23 to 181 s each on 16 vCPUs (AMD EPYC, Intel Xeon).", "r²SCAN+rVV10 levels of a slab (76 atoms): 41 s on 16 vCPUs (AMD EPYC)."]}